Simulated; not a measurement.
{"formula": "Zr5Al3P", "space_group": "P6_3/mcm", "property": "relaxed structure and formation energy", "method": {"name": "r²SCAN", "program": "dft", "known_error": "On alloys and other crystals with few anions or none in our tests, it missed measured formation enthalpies by 0.05 eV per atom and volumes by 1.5% on average. Its competing phases and elements may have used any of our builds. Put on one zero, their energies agreed within 0.13 meV per atom in nine of ten, but about one magnetic run in fifty ended in another state."}, "notes": ["A learned potential took the relaxation's first steps, and DFT finished it. No distortion of lower symmetry was looked for, except any that an order of spins or orbitals brings, so the crystal may be unstable against one.", "The hull is built from a list of measured and predicted phases of these elements, in the same method. Most of those were relaxed by a learned potential and then loosely by DFT, which in a few left the potential's cell as it was.", "In our tests the cohesive energies of 22 transition metals missed by 0.4 eV per atom on average, and a compound carries its elements' errors in proportion.", "The states at the Fermi level are averaged over about 0.1 eV.", "A label such as Zr1 counts that element's sites, in the structure's order.", "The formation energy is relative to ω-Zr (lower in r²SCAN than its usual form), fcc Al and black P (measured enthalpies usually start from red P or else from white P, which lies higher).", "Our list of phases has no other structure of this formula, so none was compared."], "structure": {"cell": {"a": 8.361, "c": 5.92}, "sites": [["Zr", "4d", "1/3", "2/3", 0], ["Zr", "6g", 0.2516, 0, 0.25], ["Al", "6g", 0.6035, 0, 0.25], ["P", "2b", 0, 0, 0]], "relaxed_in": "r²SCAN", "before_relaxation": {"source": "a calculated one from the Alexandria database", "space_group": "P6_3/mcm", "cell": {"a": 8.387, "c": 5.892}, "sites": [["Zr", "4d", "1/3", "2/3", 0], ["Zr", "6g", 0.2533, 0, 0.25], ["Al", "6g", 0.6046, 0, 0.25], ["P", "2b", 0, 0, 0]]}}, "values": {"formation_energy_eV_per_atom": -0.706, "energy_above_hull_meV_per_atom": 59, "cohesive_energy_eV_per_atom": 5.44, "band_gap_eV": 0.0, "states_at_fermi_level_per_eV_per_atom": 0.68, "unenhanced_sommerfeld_coefficient_mJ_per_K2_per_mol_of_atoms": 1.61, "density_g_per_cm3": 5.26, "volume_Å3_per_atom": 19.91, "magnetic_order": "none", "dimensions_of_bonding": 3, "is_polar": false, "nearest_neighbours_Å": {"Zr–P": 2.57, "Zr–Al": 2.91, "Zr–Zr": 2.96}, "neighbours": {"Zr1": "8 Zr (2 at 2.96 and 6 at 3.51 Å) and 6 Al at 2.96 Å", "Zr2": "2 P at 2.57 Å (70° apart), 5 Al (2 at 2.91, 1 at 2.94 and 2 at 3.20 Å) and 10 Zr (4 at 3.51, 4 at 3.63 and 2 at 3.64 Å)", "Al": "9 Zr at 2.91 to 3.20 Å", "P": "6 Zr at 2.57 Å [PZr₆ octahedron]"}, "shortest_distances_of_other_pairs_Å": {"Al–Al": 3.43}, "lowest_mixture_of_other_formulas": [{"formula": "Zr4Al3", "space_group": "P6/mmm", "share_of_atoms": 0.506, "formation_energy_eV_per_atom": -0.512, "structure_is_from": "the Materials Project"}, {"formula": "Zr3P2", "space_group": "Pnma", "share_of_atoms": 0.278, "formation_energy_eV_per_atom": -1.387, "structure_is_by_analogy": true}, {"formula": "Zr6Al7", "space_group": "R-3m", "share_of_atoms": 0.217, "formation_energy_eV_per_atom": -0.558, "structure_is_by_analogy": true}], "energy_above_that_mixture_meV_per_atom": 59}, "notes_on_the_results": {"notes": ["Weak moments appear on a coarse mesh of k-points, but not on the finest."]}, "run_times": {"relaxation_and_ground_state": ["The learned potential PET-MAD, first guess at the structure, which DFT may not use (18 atoms): 19 s on 4 vCPUs (AMD EPYC).", "r²SCAN single point, 2 runs (18 atoms): 11 s (150 k-points, light settings) and 20 s (36 k-points, spin-polarised) on 4 vCPUs (AMD EPYC).", "r²SCAN single point, 11 runs: from 8 s (18 atoms, 150 k-points, spin-polarised, light settings) to 40 s (18 atoms, 324 k-points, spin-polarised) on 16 vCPUs (AMD EPYC), summing to 4.2 min.", "r²SCAN relaxation, 2 runs (18 atoms, 175 k-points, spin-polarised, 4 steps): 18 s each on 16 vCPUs (AMD EPYC).", "r²SCAN single point with band energies (18 atoms, 175 k-points, bands at 78 k-points): 12 s on 16 vCPUs (AMD EPYC).", "Together these used 84 vCPU-minutes."]}}